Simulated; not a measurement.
{"fragment": "I", "formula": "I", "covered_by": "PF3*, 3 in the cell, or 2.9 a nm²", "face": "Ru(0001)", "about": "Part of a network of reactions for the thermal atomic layer deposition of Ru on itself. The slab was cut from the crystal at rev-vdW-DF2's lattice (a = 2.711, c = 4.276 Å), and is 6.4 Å thick, with its lowest 50% of atoms held. In rev-vdW-DF2's tests of this slab with Cl, CO and an adatom, a finer k-mesh than the energies' moved an energy of adsorption by up to 0.01 eV (0.5%), a wider cell (where the site was the same) by 0.01 eV (0.6%), and more held layers by 0.07 eV (3.3%), where the percentages are of those energies' mean size.", "method": "Plane-wave PAW DFT in our DFT code. rev-vdW-DF2 made the structures and vibrations, from starts that learned potentials proposed, and r²SCAN+rVV10, optB88-vdW and RPBE are single points on those structures. optB88-vdW is close kin to rev-vdW-DF2, so their agreement shows little. RPBE has no dispersion, so it binds large fragments too weakly, to the slab and to each other. A star marks what is adsorbed. Energies are electronic, with no zero-point energy unless they say so. PET-MAD ran with D3 dispersion. The slab is Ru64, with its lowest 32 atoms held, in a cell of 1.02 nm² by 22.5 Å, with a dipole correction. Its k-mesh is 2×2 shifted for structures and 3×3 shifted for energies, which are extrapolated from a Gaussian smearing of 0.2 eV. Each energy had a search for lower electronic states. rev-vdW-DF2's also tested for a magnet, and the other methods have spin only where it found one. In a bond or a structure the slab's atoms are marked (s) and the layer's (l), and z is from the slab's highest atom under the layer alone. Atoms count as bonded within 1.22 times the sum of their covalent radii plus 0.1 Å, and hollows of different stacking aren't told apart. Wavenumbers are with the slab held still, so by the reduced mass the stretch of a bond to one of its atoms is too low, by up to about half where that atom is much the lighter. The layer is held still too, so the stretch of a heavy atom's bond to one of its light atoms can be several times too low. The layer's copies are spectators, and whatever the equation names is added to them. Every structure has that same count, which stay whole on the slab but are arranged anew, and its energy is taken against the layer alone, as its own search arranged it, which needn't be the lowest way. What is added can squeeze the spectators into the rest of a small cell, which can cost more than on a wide face at this coverage. Only a metal atom that is added, bare or in a complex, may bond to spectators, and not if one of its ligands is their like. Any other bond to one counts as another species, and so as another step. Whether such a layer would form, or last at a process's temperature, isn't tested here.", "the_layer_alone_in_rev-vdW-DF2": {"copies_by_their_bonds": {"P to 1 Ru": 3}}, "known_errors": ["Against 9 binding energies of H, O and small molecules on Ru, Rh and Ir, derived from measurements, the mean absolute error was 0.33 eV (29% of the mean size) in rev-vdW-DF2, 0.49 (43%) in r²SCAN+rVV10, 0.33 (29%) in optB88-vdW and 0.29 (25%) in RPBE. In rev-vdW-DF2, all of them were too strong. RPBE's error is mostly that of NH₃ and two alkanes, which it binds too weakly or not at all. In rev-vdW-DF2, 7 differences between them of over 0.2 eV (0.61 on average) were 25% off, and 100% had the right sign. So rev-vdW-DF2 missed our pass mark (0.2 eV and 25%, with differences under 50% off and 85% right in sign). Trends between faces are barely tested. No measured case had a halogen, a precursor or a large ligand, or was on Mo or a compound.", "That check is of clean faces. Among spectators only two values were checked, water's binding among O on Ru and CO's barrier to burning among O on Rh (with 0.44 of a layer, against the measured 0.5), and the mean absolute error was 0.18 eV (20% of the mean size) in rev-vdW-DF2, 0.33 (37%) in r²SCAN+rVV10, 0.18 (21%) in optB88-vdW and 0.27 (30%) in RPBE. These are too few for a pass.", "A lower arrangement may exist. A fragment that is no step's reactant has seldom had such a start.", "Of 161 random states and tops on covered faces, a search twice as long from another seed found one lower by over 0.1 eV for 29 (18%), by 1.12 eV at most, and only a higher one for 25. It found one for 1 of the 2 that had none.", "In 14 random cases with no spin in the narrower cells, VASP's r²SCAN+rVV10 gave the saddles' heights over their two ends within 0.008 eV of this program's on average (1.0% of their mean size), and 0.04 eV at worst."], "search": "The learned potential PET-MAD relaxed 72 starts, and then 32 changes to the lowest. Another learned potential relaxed the lowest again. DFT relaxed 5 of the proposed structures.", "reaction": "I(g) → I*", "its_energy_eV": {"covered": {"rev-vdW-DF2": -3.7, "r²SCAN+rVV10": -3.88, "optB88-vdW": -3.62, "RPBE": -2.86, "range": "1.02 eV, 29% of their mean size (0.26 eV without RPBE)", "signs": "agree"}, "clean": {"rev-vdW-DF2": -3.7, "r²SCAN+rVV10": -3.9, "optB88-vdW": -3.61, "RPBE": -2.98}}, "rise_from_the_clean_face_eV": {"rev-vdW-DF2": 0.0, "r²SCAN+rVV10": 0.03, "optB88-vdW": -0.01, "RPBE": 0.11, "range": "0.12 eV, of values near zero (0.04 eV without RPBE)", "signs": "too near zero to tell"}, "in_rev-vdW-DF2": {"bonded": "I to 3 Ru", "bonded_on_the_clean_face": "I to 3 Ru", "bonds_to_the_slab_Å": {"I1–Ru(s)": [2.71, 2.73, 2.73]}, "bader_charge_e": -0.08, "work_function_eV": {"the_layer_alone": 5.68, "with_it": 5.41}, "wavenumbers_cm-1": "68 72 135", "to_the_nearest_spectators_Å": ["I1–P(l) 4.28", "I1–P(l) 4.29", "I1–F(l) 4.40"], "structure_Å": "I1 0.00 0.00 2.12; Ru(s) -0.01 -1.59 -0.11; Ru(s) -1.38 0.78 -0.10; Ru(s) 1.34 0.77 -0.10; P(l) -1.39 -4.05 2.19; P(l) -4.21 0.82 2.19; F(l) 2.96 -3.14 3.01"}, "run_times": ["a search for a fragment's layers with the learned potential PET-MAD (96 atoms): 1,696 s on 16 vCPUs (AMD EPYC).", "anneals by molecular dynamics, and relaxations with a learned potential, and not DFT (76 atoms): 89 s on one shared H100.", "relaxations with a learned potential, and not DFT, 2 runs (76 to 77 atoms): 2 s each on one shared H100.", "rev-vdW-DF2 relaxation of a slab in our DFT code, 9 runs (76 to 77 atoms): 62 to 200 s each on 16 vCPUs (AMD EPYC, Intel Xeon).", "rev-vdW-DF2 single point on a slab in our DFT code, with a search for lower electronic states, 3 runs (76 to 77 atoms): 54 to 598 s each on 16 vCPUs (AMD EPYC, Intel Xeon).", "a search for a fragment's poses with the learned potential PET-MAD (65 atoms): 50 s on 16 vCPUs (AMD EPYC).", "a search for a fragment's poses among spectators with the learned potential PET-MAD (77 atoms): 341 s on 16 vCPUs (AMD EPYC).", "r²SCAN+rVV10 single point on a slab in our DFT code, with a search for lower electronic states, 2 runs (76 to 77 atoms): 126 to 174 s each on 16 vCPUs (AMD EPYC).", "optB88-vdW single point on a slab in our DFT code, with a search for lower electronic states, 2 runs (76 to 77 atoms): 47 to 61 s each on 16 vCPUs (AMD EPYC).", "RPBE single point on a slab in our DFT code, with a search for lower electronic states, 2 runs (76 to 77 atoms): 32 to 76 s each on 16 vCPUs (AMD EPYC, Intel Xeon).", "rev-vdW-DF2 force constants of an adsorbate by finite differences in our DFT code (77 atoms): 82 s on 16 vCPUs (AMD EPYC)."]}